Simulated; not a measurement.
{"material": "amorphous Zr₅₆Ti₁₉Ta₁₅Al₁₀ oxide", "family": "amorphous high-κ oxides", "design": {"base": "Zr", "second": "Ti", "second_percent": 19, "third": "Ta", "third_percent": 15, "fourth": "Al", "fourth_percent": 10, "nitrogen": 0}, "nominal_atomic_percent": {"Al": 3.31, "O": 66.94, "Ta": 4.96, "Ti": 6.28, "Zr": 18.51}, "method": "One cell of this glass, which learned potentials quenched from the melt and DFT then relaxed. One cell's values scatter about the glass's. Springs kept the hot anions from pairing. So fast a quench leaves more disorder than a real glass has, and the composition may really crystallise or unmix. VASP then calculated the cells in r²SCAN+rVV10 at one k-point, without spin. A cell counts as relaxed if no force is over 0.15 eV/Å. A learned potential proposes how the ions follow a strain or a field, and directions in which it slides are pinned. That can leave one cell's modulus a fifth too high. The moduli are Voigt's averages, an upper bound. Neighbours are counted within 1.32 times the cation's usual distance to its three nearest anions, and their means are over the cations. The mean bond length averages each kind of bond's median. The formation energy is from the elements' crystals and molecules, whose runs had their own cutoff and k-meshes, with no correction. The electrons' responses are plain r²SCAN's. The spectrum is of independent electrons on a finer mesh, with the empty bands raised by HSE06's shift. Tauc's line is fitted where α is 30,000 to 200,000 per cm, and no gap is given where it ends well below the cells' lowest transitions. The index is at 633 nm, from ε∞ in a finite field, with that spectrum's dispersion.", "check_against_measurements": {"summary": "Against measurements on dense films and bulk glasses of oxides and oxynitrides, this method's mean error, and its root-mean-square error in a change, were: density 1% low and 5% (45 cases); Young's modulus 18% low and 21% (29 cases); index 1% high and 3% (34 cases); dielectric constant κ 3% low and 37% (76 cases); Tauc gap 13% low and 23% (31 cases, and 1 with no value). Over amorphous materials of all sorts, they were 1% high and 2% for 50 bond lengths, and 1% high and 13% for 53 coordination numbers. No formation energy or thermal conductivity was compared.", "properties": {"density": {"bar": "met", "least_change_taken_as_resolved": "12%"}, "Young's modulus": {"bar": "missed, with an error in a change of 21% (23% among films), against a bar of 11% and 64% for predicting no change", "least_change_taken_as_resolved": "26%"}, "refractive index": {"bar": "missed, with an error in a change of 4.1% among films, against a bar of 3.5% and 19% for predicting no change", "least_change_taken_as_resolved": "7%"}, "dielectric constant κ": {"bar": "missed, with an error in a change of 37% (45% among films), against a bar of 15% and 90% for predicting no change", "least_change_taken_as_resolved": "57%"}, "Tauc gap": {"bar": "missed, with an error in a change of 23%, against a bar of 9% and 39% for predicting no change", "least_change_taken_as_resolved": "26%"}, "mean bond length": {"bar": "missed, with an error in a change of 2.7% among films, against a bar of 2% and 22% for predicting no change", "least_change_taken_as_resolved": "4%"}, "mean coordination number": {"bar": "missed, with an error in a change of 13% (15% among films), against a bar of 10% and 69% for predicting no change", "least_change_taken_as_resolved": "17%"}}}, "known_limit": "In the comparison with measurements, five of nine films with much La or Zr had a calculated κ of 1.6 to 1.8 times the measured one, though two of LaLuO₃ had a third too little. So a rise in κ that comes from adding either may not be real.", "atoms_in_the_cell": {"Al": 4, "O": 66, "Ta": 4, "Ti": 7, "Zr": 18}, "density_g_per_cm3": 4.914, "youngs_modulus_gpa": 117.778, "mean_coordination": 5.697, "mean_bond_length_angstrom": 2.034, "formation_energy_ev_per_atom": -3.446, "static_dielectric_constant": 19.337, "refractive_index": 2.095, "tauc_gap_ev": 4.72, "bulk_modulus_gpa": 99.892, "shear_modulus_gpa": 45.178, "electronic_dielectric_constant": 4.225, "hse06_gap_between_levels_at_gamma_ev": 4.791, "failures": [], "structure_from_the_learned_potential": {"cubic_cell_side_angstrom": 10.938, "positions_angstrom": {"Al": [[7.928, 2.621, 6.126], [0.062, 2.565, 4.994], [3.632, 8.311, 5.651], [7.233, 3.68, 2.975]], "O": [[10.16, 3.278, 3.565], [1.009, 6.555, 5.03], [3.17, 10.167, 9.207], [7.494, 3.537, 4.714], [5.727, 10.431, 8.524], [8.486, 4.286, 1.798], [10.241, 8.157, 6.431], [1.413, 9.465, 10.936], [4.185, 7.552, 8.819], [5.796, 3.303, 2.0], [6.773, 8.283, 9.936], [6.702, 7.396, 5.052], [4.946, 9.193, 6.369], [3.108, 3.586, 1.031], [3.254, 1.689, 10.044], [1.241, 1.362, 4.597], [7.364, 6.979, 1.255], [8.172, 1.741, 8.35], [2.109, 1.134, 1.663], [6.593, 5.383, 3.465], [8.937, 6.037, 5.217], [0.145, 3.193, 0.838], [1.827, 8.079, 2.124], [3.589, 3.466, 3.875], [2.513, 10.359, 3.549], [0.611, 1.241, 10.042], [10.075, 3.568, 9.098], [9.629, 2.072, 6.044], [1.843, 3.774, 9.606], [8.764, 10.243, 4.867], [8.394, 8.206, 3.328], [2.68, 5.561, 2.906], [7.15, 1.024, 6.092], [0.94, 4.09, 5.144], [7.812, 9.257, 7.098], [5.429, 8.238, 2.625], [6.301, 6.454, 7.486], [9.922, 10.926, 8.747], [7.361, 4.665, 10.15], [0.063, 9.743, 3.75], [0.106, 10.69, 6.562], [0.51, 5.977, 7.805], [1.935, 1.324, 7.591], [10.215, 9.125, 1.441], [3.717, 7.322, 4.237], [7.193, 3.87, 7.151], [3.944, 0.939, 5.483], [5.985, 1.863, 10.409], [4.652, 5.974, 1.563], [5.151, 10.628, 0.318], [1.582, 6.773, 10.418], [7.927, 1.88, 2.649], [10.59, 6.208, 2.432], [3.944, 8.28, 0.503], [4.954, 0.885, 2.746], [4.838, 5.232, 5.704], [4.728, 4.218, 8.937], [4.923, 1.797, 7.991], [9.893, 6.102, 10.733], [7.348, 10.262, 1.614], [2.91, 4.339, 6.968], [2.073, 9.088, 5.887], [2.986, 6.89, 6.61], [1.336, 8.594, 8.38], [8.716, 1.857, 0.215], [10.361, 0.742, 2.152]], "Ta": [[2.759, 8.385, 9.96], [9.654, 1.815, 9.589], [0.971, 7.505, 6.787], [1.83, 2.427, 0.282]], "Ti": [[8.235, 5.541, 0.497], [4.185, 4.354, 2.212], [9.674, 2.438, 1.943], [6.797, 7.174, 3.117], [3.515, 7.219, 2.411], [4.696, 0.517, 9.703], [1.147, 10.445, 4.965]], "Zr": [[6.334, 1.239, 1.428], [10.502, 5.359, 4.165], [1.194, 10.196, 1.957], [6.831, 5.354, 5.619], [0.227, 7.431, 1.019], [9.015, 10.165, 2.804], [6.516, 3.269, 9.018], [3.084, 2.805, 8.186], [4.375, 5.765, 7.701], [6.188, 8.422, 8.1], [3.312, 1.402, 3.674], [6.025, 8.825, 0.72], [1.115, 10.747, 8.513], [9.012, 0.097, 6.869], [2.785, 5.225, 4.977], [5.373, 0.293, 6.604], [8.522, 8.233, 5.38], [0.367, 5.119, 9.532]]}}, "structure_relaxed_by_dft": {"cubic_cell_side_angstrom": 10.931, "positions_angstrom": {"Al": [[7.935, 2.618, 6.114], [0.072, 2.572, 4.999], [3.633, 8.308, 5.643], [7.226, 3.681, 2.976]], "O": [[10.151, 3.286, 3.577], [1.007, 6.552, 5.018], [3.158, 10.157, 9.238], [7.478, 3.528, 4.712], [5.702, 10.408, 8.509], [8.489, 4.283, 1.811], [10.233, 8.186, 6.421], [1.37, 9.407, 0.007], [4.188, 7.551, 8.813], [5.803, 3.295, 1.982], [6.807, 8.293, 9.937], [6.689, 7.392, 5.045], [4.949, 9.179, 6.361], [3.108, 3.587, 1.037], [3.26, 1.694, 10.047], [1.238, 1.368, 4.571], [7.347, 6.971, 1.26], [8.161, 1.721, 8.373], [2.112, 1.125, 1.656], [6.577, 5.372, 3.465], [8.924, 6.042, 5.2], [0.139, 3.187, 0.84], [1.811, 8.066, 2.13], [3.611, 3.468, 3.869], [2.513, 10.346, 3.546], [0.616, 1.231, 10.042], [10.061, 3.544, 9.091], [9.634, 2.076, 6.043], [1.833, 3.765, 9.607], [8.756, 10.246, 4.873], [8.373, 8.223, 3.324], [2.683, 5.557, 2.884], [7.158, 1.028, 6.103], [0.958, 4.092, 5.128], [7.799, 9.254, 7.09], [5.428, 8.267, 2.637], [6.298, 6.448, 7.479], [9.914, 10.902, 8.757], [7.364, 4.656, 10.168], [0.055, 9.75, 3.756], [0.111, 10.692, 6.558], [0.495, 5.979, 7.788], [1.945, 1.313, 7.599], [10.189, 9.148, 1.448], [3.719, 7.307, 4.237], [7.213, 3.862, 7.152], [3.933, 0.927, 5.461], [5.981, 1.851, 10.385], [4.672, 5.99, 1.564], [5.144, 10.628, 0.322], [1.583, 6.75, 10.398], [7.931, 1.876, 2.672], [10.565, 6.238, 2.412], [3.939, 8.268, 0.504], [4.975, 0.877, 2.744], [4.835, 5.219, 5.708], [4.738, 4.199, 8.92], [4.914, 1.773, 7.976], [9.877, 6.106, 10.716], [7.351, 10.255, 1.596], [2.901, 4.347, 6.98], [2.076, 9.086, 5.887], [2.984, 6.889, 6.601], [1.35, 8.574, 8.374], [8.675, 1.854, 0.238], [10.363, 0.762, 2.159]], "Ta": [[2.756, 8.363, 9.948], [9.645, 1.791, 9.612], [0.971, 7.499, 6.76], [1.833, 2.428, 0.275]], "Ti": [[8.232, 5.546, 0.515], [4.2, 4.364, 2.204], [9.663, 2.449, 1.953], [6.775, 7.174, 3.128], [3.504, 7.22, 2.413], [4.693, 0.507, 9.691], [1.153, 10.451, 4.964]], "Zr": [[6.35, 1.239, 1.409], [10.493, 5.363, 4.139], [1.181, 10.191, 1.956], [6.828, 5.341, 5.618], [0.207, 7.454, 0.983], [9.0, 10.19, 2.812], [6.531, 3.26, 9.016], [3.091, 2.803, 8.186], [4.372, 5.76, 7.701], [6.193, 8.414, 8.108], [3.321, 1.402, 3.642], [6.024, 8.828, 0.729], [1.102, 10.722, 8.505], [9.009, 0.087, 6.87], [2.794, 5.209, 4.971], [5.372, 0.285, 6.579], [8.514, 8.229, 5.37], [0.346, 5.108, 9.511]]}}, "run_times": ["melt and quench on the learned potential PET-MAD-S 1.6 (with VASP's single points, to correct its pressure), 6 runs (97 to 100 atoms): 5,892 to 11,928 s each on 4 vCPUs (AMD EPYC).", "r²SCAN+rVV10 relaxation in VASP, 6 runs (97 to 100 atoms): 282 to 2,543 s each on 16 vCPUs (AMD EPYC, Intel Xeon).", "r²SCAN response to a field in VASP, 4 runs (97 to 99 atoms): 919 to 2,209 s each on 16 vCPUs (AMD EPYC, Intel Xeon).", "r²SCAN+rVV10 force constants in VASP, 4 runs (97 to 99 atoms): 723 to 1,482 s each on 16 vCPUs (AMD EPYC).", "r²SCAN+rVV10 elastic constants in VASP, 6 runs (97 to 100 atoms): 777 to 1,385 s each on 16 vCPUs (AMD EPYC, Intel Xeon).", "HSE06 levels in VASP, 4 runs (97 to 99 atoms): 251 to 299 s each on 16 vCPUs (AMD EPYC).", "r²SCAN optical spectrum in VASP, 4 runs (97 to 99 atoms): 650 to 1,247 s each on 16 vCPUs (AMD EPYC)."]}